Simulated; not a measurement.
{"formula": "Y3InO6", "space_group": "R-3", "property": "point defect", "of": {"defect": "interstitial H"}, "method": {"name": "r²SCAN supercell at one k-point, searched from several starting structures in PBEsol, corrected for its size, and set against HSE06's band edges", "program": "VASP 6.6.1, with our DFT code for the band edges and the permittivity, and pydefect 0.10.1 for the correction", "known_error": "Hydrogen's levels were 0.07 eV from measured ones on average in eight semiconductors, though in wide gaps it came out deep where a shallow state is also seen; formation energies were 0.5 eV off for Schottky and Frenkel pairs, nearly all in halides, and a like calculation of neutral oxygen vacancies was 0.8 eV off."}, "notes": ["Charges from +1 to −1 were calculated, in a supercell of 60 atoms whose images lie 9.5 Å apart. There, at one mean-value k-point, away from Γ, VASP relaxed twelve defect structures with PBEsol, and then, with r²SCAN, the best at each charge that the defect held. A relaxation stops, often at its first step in the second functional, once it is predicted to gain under 4 meV more in the first or 8 meV in the second, and that gain is counted. One that runs out of steps may have up to 50 meV left. The size correction (after Kumagai and Oba) uses a static permittivity of 10.5 to 12.1 by axis.", "Only its likeliest places were calculated, so a lower one may have been missed. Only the nearest neighbours are listed, so longer bonds may be left out. HSE06 often makes so wide a gap too narrow, by a few tenths of an eV or, in the widest, by over 2 eV, so levels may lie further from one edge or both than is given, and one just inside the true gap may be missed. The edges' error also passes into the formation energies of charged states, and of those with a shallow or localised carrier.", "The remaining notes are on the crystal's structure and ground state.", "The gap in r²SCAN is typically 20 to 30% too narrow, by our tests."], "caution": "Some of these results are doubtful; see the notes after them.", "values": {"host_band_gap_eV": 5.2, "stable_charges": [1, -1], "transition_levels": [{"charges": "+1/-1", "above_valence_band_eV": 3.6, "below_conduction_band_eV": 1.6}], "formation_energy_with_fermi_level_at_valence_band_top_eV": {"+1": -1.72, "-1": 5.49}, "formation_energy_with_fermi_level_in_mid_gap_eV": 0.89, "growth_for_these_energies": {"favours_the_defect": "most", "chemical_potentials_from_elements_at_0_K_eV": {"H": -0.71}, "in_equilibrium_with": ["H₂ gas at 1000 K and 1 bar"]}}, "structure": {"cell": {"a": 9.52, "c": 11.063}, "sites": [["Y", "18f", 0.0407, 0.2665, 0.2065], ["In", "3a", 0, 0, 0], ["In", "3b", 0, 0, 0.5], ["O", "18f", 0.0267, 0.2136, 0.4028], ["O", "18f", 0.028, 0.1872, 0.8752]], "relaxed_in": "r²SCAN", "starting_structure": "a calculated one from the Alexandria database"}, "ground_state": {"method": "r²SCAN", "program": "our DFT code", "energy_above_hull_meV_per_atom": 9, "magnetic_order": "none"}, "notes_on_the_results": {"notes": ["Aligned by the mean electrostatic potential, HSE06's valence-band top lies 0.73 eV below r²SCAN's, and its conduction-band bottom 0.24 eV above r²SCAN's, whose gap is 4.23 eV with the supercell's settings. Unless it is said below, a deep level stays put while those edges move, so its depth changes by that edge's shift.", "The level (+1/−1) takes more than one electron at once (negative U), and there the charge 0 lies 0.61 eV higher with its electron self-trapped (and its self-interaction taken out).", "At a charge of +1, it has 1 O at 0.98 Å. At a charge of −1, it has 3 Y at 2.32 Å, 1 In at 2.38 Å and 6 O at 2.53 Å.", "These further numbers aren't settled. The distortion that traps the electron costs 1.86 eV, so that its light would peak at 2.35 eV.", "With the Fermi level at the valence-band top, the formation energy is 2.50 eV at a charge of 0. By these runs that charge is never stable.", "H₂ is taken as no richer than at 1000 K and 1 bar, and all else is at 0 K. Steam and hydrogen's other gaseous compounds are counted only as solids at 0 K, so in a crystal that hydrogen reduces easily the true formation energy is higher. With the Fermi level less than 1.72 eV above the valence-band top its energy is below zero, so it would form until it had pushed the Fermi level back.", "The remaining notes are on the crystal's structure and ground state.", "Learned potentials relaxed some other structures of this formula and put them higher, and DFT didn't calculate them, so one may still be lower."]}, "run_times": {"this_property": ["Our DFT code, r²SCAN single point (20 atoms, 32 k-points): 5 s on 4 vCPUs (AMD EPYC 9R45).", "Our DFT code, HSE06 single point with band energies (20 atoms, 3×3×3 k-mesh, bands at 2 k-points): 82 s on 16 vCPUs (AMD EPYC).", "Our DFT code, r²SCAN single point with band energies (20 atoms, 81 k-points, bands at 4 k-points): 15 s on 4 vCPUs (Intel Xeon Platinum 8259CL).", "Our DFT code, r²SCAN DFPT Γ-point phonons, permittivity and Born charges with their ground state (20 atoms, 32 k-points, further k-points of its own for the field's response): 24 s on 16 vCPUs (AMD EPYC).", "pydefect, finite-size charge corrections, 18 runs: 2 to 6 s each on 4 vCPUs (AMD EPYC), summing to 55 s.", "Its runs, timed or not, include those on the perfect crystal, and any on an element, but not those behind its hull of competing phases."]}}